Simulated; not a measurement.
{"formula": "Ti3Mn", "space_group": "P4/mmm", "property": "magnetic moments under pressure", "method": {"name": "r²SCAN, from cells of slightly less and more volume with the shape and atoms relaxed, at 0 K", "program": "dft", "known_error": "In our tests of r²SCAN on three strongly magnetic metals, the net moment's fall with pressure was within 12% of the measured one in two of them, but three times too small in YFe₂, and in 29 crystals whose d ln m/d ln V was 1 or more, another meta-GGA found no magnetic order in half, and typically differed by a factor of two in the rest."}, "notes": ["The remaining notes are on the crystal's structure and ground state.", "r²SCAN can give a metal moments that are too large, or that the real one lacks, and can choose the wrong order."], "values": {"log_moment_slope_with_log_volume": 3.04, "hydrostatic_bulk_modulus_GPa": 127}, "structure": {"cell": {"a": 3.004, "c": 6.772}, "sites": [["Ti", "1a", 0, 0, 0], ["Ti", "2h", 0.5, 0.5, 0.2907], ["Mn", "1b", 0, 0, 0.5]], "relaxed_in": "r²SCAN", "starting_structure": "a calculated one from the Alexandria database"}, "ground_state": {"method": "r²SCAN", "program": "dft", "energy_above_hull_meV_per_atom": 49, "magnetic_order": "antiferromagnetic"}, "notes_on_the_results": {"notes": ["With 2% less and more volume (steps of 0.02 in ln V), and the shape and atoms relaxed, in the same magnetic order, the pressure changes by +2.63 and −2.46 GPa, which is a bulk modulus of 127 GPa. Each 1% of volume changes a by 0.24% and c by 0.52%.", "The integral of the spin density's size, which is 0.34 μB per atom, changes by −6.40% when squeezed and by +5.75% when stretched, so d ln m/d ln V is 3.04.", "The remaining notes are on the crystal's structure and ground state.", "Another structure of this formula, one from Alexandria in space group Immm, lies 47 meV per atom below the crystal."]}, "run_times": {"this_property": ["r²SCAN relaxation in a fixed cell, 5 runs (8 atoms, 720 k-points, spin-polarised): from 13 s (1 step) to 43 s (3 steps) on 16 vCPUs (Intel Xeon), summing to 2.2 min."]}}